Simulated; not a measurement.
{"formula": "CaCoPdGe2", "space_group": "I-4m2", "property": "magnetic moments under pressure", "method": {"name": "r²SCAN, from cells of slightly less and more volume with the shape and atoms relaxed, at 0 K", "program": "dft", "known_error": "In our tests of r²SCAN on three strongly magnetic metals, the net moment's fall with pressure was within 12% of the measured one in two of them, but three times too small in YFe₂, and in 29 crystals whose d ln m/d ln V was 1 or more, another meta-GGA found no magnetic order in half, and typically differed by a factor of two in the rest."}, "notes": ["The remaining notes are on the crystal's structure and ground state.", "r²SCAN puts the magnetic metals Cr, Fe and Co too low in energy beside many of their compounds, so one that has been made can seem unstable, most of all where that element is among its competing phases.", "r²SCAN can give a metal moments that are too large, or that the real one lacks, and can choose the wrong order."], "values": {"log_moment_slope_with_log_volume": 1.22, "hydrostatic_bulk_modulus_GPa": 92.5}, "structure": {"cell": {"a": 4.154, "c": 10.238}, "sites": [["Ca", "2a", 0, 0, 0], ["Co", "2c", 0, 0.5, 0.25], ["Pd", "2d", 0, 0.5, 0.75], ["Ge", "4e", 0, 0, 0.3739]], "relaxed_in": "r²SCAN", "starting_structure": "a calculated one from the Alexandria database"}, "ground_state": {"method": "r²SCAN", "program": "dft", "energy_above_hull_meV_per_atom": 15, "magnetic_order": "antiferromagnetic"}, "notes_on_the_results": {"notes": ["With 2% less and more volume (steps of 0.02 in ln V), and the shape and atoms relaxed, in the same magnetic order, the pressure changes by +1.94 and −1.75 GPa, which is a bulk modulus of 92.5 GPa. Each 1% of volume changes a by 0.36% and c by 0.27%.", "The integral of the spin density's size, which is 0.37 μB per atom, changes by −2.51% when squeezed and by +2.36% when stretched, so d ln m/d ln V is 1.22."]}, "run_times": {"this_property": ["r²SCAN relaxation in a fixed cell, 6 runs (10 atoms, 560 k-points, spin-polarised): from 24 s to 2.1 min (both of those: 3 steps) on 16 vCPUs, summing to 5.5 min."]}}